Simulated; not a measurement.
{"formula": "W3TeO12", "space_group": "P1", "property": "Bader charges", "method": {"name": "r²SCAN, with Bader's analysis of the density", "program": "our DFT code", "known_error": "In our tests on over 100 crystals, our DFT code's and VASP's mean charges of an element differed by 0.01 e in the median, and by about 0.3 e at most, in perchlorates, where our DFT code's match a calculation with all the electrons."}, "notes": ["Sites are numbered by element in the order of the structure's list, and are given only where an element's atoms differ by 0.05 e or more.", "A Bader charge is not an oxidation state: in a salt it's usually smaller, and in an alloy it also counts how the atoms share the space.", "Our own script averages the atoms' charges, and gives any maximum of the density on a bond between two like atoms of a non-metal or metalloid to those atoms.", "The values leave out spin–orbit coupling.", "The remaining notes are on the crystal's structure and ground state.", "The gap in r²SCAN is typically 20 to 30% too narrow, by our tests."], "structure": {"cell": {"a": 5.147, "b": 5.312, "c": 7.391, "alpha": 87.63, "beta": 89.99, "gamma": 89.99}, "sites": [["W", "1a", 0, 0, 0], ["W", "1a", 0.0048, 0.0465, 0.4999], ["W", "1a", 0.4928, 0.5005, 0.0239], ["Te", "1a", 0.4984, 0.5456, 0.5237], ["O", "1a", 0.0888, 0.0458, 0.2665], ["O", "1a", 0.2, 0.3328, 0.9785], ["O", "1a", 0.207, 0.7552, 0.5687], ["O", "1a", 0.2891, 0.2526, 0.5677], ["O", "1a", 0.2993, 0.8332, 0.9754], ["O", "1a", 0.4083, 0.5448, 0.2713], ["O", "1a", 0.5927, 0.5396, 0.7735], ["O", "1a", 0.7047, 0.2388, 0.066], ["O", "1a", 0.7095, 0.8349, 0.4736], ["O", "1a", 0.7893, 0.3345, 0.4745], ["O", "1a", 0.7969, 0.7386, 0.0647], ["O", "1a", 0.9082, 0.0383, 0.768]], "relaxed_in": "r²SCAN", "starting_structure": "a calculated one from the Materials Project"}, "values": {"mean_charges_e": {"W": 3.21, "Te": 3.61, "O": -1.1}, "charges_of_unlike_sites_e": {"O1": -1.04, "O2": -1.06, "O3": -1.16, "O4": -1.15, "O5": -1.06, "O6": -1.15, "O7": -1.16, "O8": -1.05, "O9": -1.15, "O10": -1.14, "O11": -1.06, "O12": -1.05}, "mean_basin_volumes_Å3": {"W": 8.7, "Te": 8.2, "O": 14.0}}, "ground_state": {"method": "r²SCAN", "program": "our DFT code", "energy_above_hull_meV_per_atom": 15, "magnetic_order": "none"}, "run_times": {"this_property": ["Our DFT code, r²SCAN single point with Bader charges (16 atoms, 192 k-points): 16 s on 16 vCPUs (AMD EPYC)."]}}